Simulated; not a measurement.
{"formula": "C20H12MnN2O4", "space_group": "C2/c", "property": "relaxed structure and formation energy", "method": {"name": "r²SCAN+rVV10", "program": "dft", "known_error": "On molecular and organic crystals with hydrogen in our tests, none with a Hubbard U, it put 14 formation energies 0.1 eV per atom below their measured enthalpies, and made volumes 5% too small, on average. Its competing phases and elements may have used any of our builds. Put on one zero, their energies agreed within 0.13 meV per atom in nine of ten, but about one magnetic run in fifty ended in another state."}, "notes": ["The hull is built from a list of measured and predicted phases of these elements, in the same method. Most of those were relaxed by a learned potential and then loosely by DFT, which in a few left the potential's cell as it was.", "In our tests the cohesive energies of 22 transition metals missed by 0.4 eV per atom on average, and a compound carries its elements' errors in proportion.", "The formation energy leaves out zero-point energy, which matters with so much hydrogen.", "An organic compound can lie far above the hull and still keep, since its bonds change only over high barriers.", "The groups are judged by their atoms' distances, and leave out bonds to metals.", "A label such as H1 counts that element's sites, in the structure's order.", "The formation energy is relative to N₂ molecules, H₂ molecules, antiferromagnetic δ-Mn (lower in r²SCAN+rVV10 than its usual form), graphite and O₂ molecules.", "Our list of phases has no other structure of this formula, so none was compared.", "Without a U, the gap in r²SCAN+rVV10 of a compound with moments on an open d shell can be several times too narrow.", "r²SCAN+rVV10 can choose the wrong magnetic order, or give one to a crystal that really has none."], "caution": "Some of these results are doubtful; see the notes after them.", "structure": {"cell": {"a": 17.295, "b": 10.152, "c": 9.158, "beta": 96.09}, "sites": [["N", "8f", 0.057, 0.2344, 0.3645], ["H", "8f", 0.0571, 0.3132, 0.8402], ["H", "8f", 0.1335, 0.1393, 0.515], ["H", "8f", 0.1566, 0.4398, 1.0037], ["H", "8f", 0.1833, 0.1549, 0.7709], ["H", "8f", 0.2037, 0.3432, 0.6041], ["H", "8f", 0.1937, 0.2115, 0.2335], ["Mn", "4e", 0, 0.0491, 0.25], ["C", "8f", 0.0317, 0.3515, 0.3076], ["C", "8f", 0.0317, 0.4059, 0.8006], ["C", "8f", 0.0646, 0.4733, 0.3574], ["C", "8f", 0.1084, 0.0996, 1.0057], ["C", "8f", 0.1163, 0.2344, 0.4687], ["C", "8f", 0.129, 0.4691, 0.4646], ["C", "8f", 0.155, 0.3493, 0.5198], ["C", "8f", 0.182, 0.1765, 1.0025], ["C", "8f", 0.2131, 0.1978, 0.8698], ["C", "8f", 0.2195, 0.2288, 0.1323], ["O", "8f", 0.0652, 0.0876, 0.8869], ["O", "8f", 0.0959, 0.0519, 0.1283]], "relaxed_in": "r²SCAN+rVV10", "before_relaxation": {"source": "a measured one from the Crystallography Open Database", "space_group": "C2/c", "cell": {"a": 17.51, "b": 10.394, "c": 9.373, "beta": 95.88}, "sites": [["N", "8f", 0.0566, 0.2372, 0.3627], ["H", "8f", 0.0521, 0.3326, 0.8338], ["H", "8f", 0.1318, 0.1602, 0.5076], ["H", "8f", 0.1498, 0.4568, 0.9976], ["H", "8f", 0.1937, 0.1658, 0.7856], ["H", "8f", 0.1939, 0.3478, 0.5864], ["H", "8f", 0.1951, 0.213, 0.2103], ["Mn", "4e", 0, 0.0608, 0.25], ["C", "8f", 0.0314, 0.3534, 0.3081], ["C", "8f", 0.0309, 0.4104, 0.8006], ["C", "8f", 0.0636, 0.471, 0.3568], ["C", "8f", 0.1087, 0.0999, 0.9943], ["C", "8f", 0.115, 0.2381, 0.467], ["C", "8f", 0.1262, 0.4673, 0.4638], ["C", "8f", 0.152, 0.3516, 0.5172], ["C", "8f", 0.1826, 0.1769, 0.9966], ["C", "8f", 0.216, 0.1994, 0.872], ["C", "8f", 0.217, 0.2279, 0.1256], ["O", "8f", 0.0726, 0.0802, 0.8725], ["O", "8f", 0.0905, 0.0614, 0.1126]]}}, "values": {"formation_energy_eV_per_atom": -0.241, "energy_above_hull_meV_per_atom": 189, "cohesive_energy_eV_per_atom": 5.54, "band_gap_eV": 1.06, "gap_is_direct": false, "least_direct_gap_eV": 1.12, "density_g_per_cm3": 1.66, "volume_Å3_per_atom": 10.25, "magnetic_order": "antiferromagnetic", "kind_of_order_is_decided_in_this_method": true, "net_moment_μB_per_formula_unit": 0.0, "covalent_groups_of_non_metals_per_formula_unit": {"C12H8N2": 1, "C8H4O4": 1}, "dimensions_of_bonding": 3, "is_polar": false, "nearest_neighbours_Å": {"H–C": 1.08, "C–O": 1.26, "N–C": 1.33, "C–C": 1.36, "Mn–O": 2.09}, "neighbours": {"N": "2 C at 1.33 and 1.35 Å (118° apart) and 1 Mn at 2.32 Å", "H1, H2, H3, H4, H5 and H6": "1 C at 1.08 Å", "Mn": "4 O (2 at 2.09 and 2 at 2.11 Å) and 2 N at 2.32 Å [MnO₄N₂ octahedron, angles 72 to 98°]", "C1": "1 N at 1.35 Å and 2 C at 1.42 and 1.44 Å", "C2, C6, C7, C9 and C10": "1 H at 1.08 Å and 2 C at 1.36 to 1.43 Å (C–C–C 119 to 121°)", "C3 and C8": "3 C at 1.40 to 1.50 Å", "C4": "2 O at 1.26 Å (126° apart) and 1 C at 1.50 Å", "C5": "1 H at 1.08 Å, 1 N at 1.33 Å and 1 C at 1.40 Å (N–C–C 123°)", "O1 and O2": "1 C at 1.26 Å and 1 Mn at 2.09 to 2.11 Å (C–O–Mn 134 to 144°)"}, "lowest_mixture_of_other_formulas": [{"formula": "C", "share_of_atoms": 0.506}, {"formula": "NH3·H2O", "space_group": "Pbca", "share_of_atoms": 0.359, "formation_energy_eV_per_atom": -0.675}, {"formula": "MnO(OH)", "space_group": "P2_1/c", "share_of_atoms": 0.103, "formation_energy_eV_per_atom": -1.754, "structure_is_from": "the Materials Project"}, {"formula": "CH4", "space_group": "I-43m", "share_of_atoms": 0.032, "formation_energy_eV_per_atom": -0.258, "structure_is_from": "the Materials Project"}], "energy_above_that_mixture_meV_per_atom": 189}, "measured": ["Measured at an unlisted temperature: a = 17.510 Å, b = 10.394 Å, c = 9.373 Å and β = 95.88° (Marsh, Acta Crystallographica B, 2004; COD 2102413). The relaxed volume is 5.8% smaller. In the measured cell, the relaxed fractional coordinates put every atom within 0.25 Å of its measured place."], "notes_on_the_results": {"notes": ["DFT reaches this structure both by itself and after a learned potential has taken the relaxation's first steps. No distortion of lower symmetry was looked for, except any that an order of spins or orbitals brings, so the crystal may be unstable against one.", "Its volume ends 6% smaller than in the measured structure from which it began.", "The band gap is indirect, from the zone-boundary point k = (0, 0, 0.5) to a point near k = (1, 0.22, 0). The least direct gap lies at a point near k = (0, 0.44, 0). Here k is in the reciprocal axes of the conventional cell."]}, "run_times": {"relaxation_and_ground_state": ["The learned potential PET-OMat, first guess at the structure, which DFT may not use (78 atoms): 32 s on 4 vCPUs (AMD EPYC).", "r²SCAN+rVV10 single point, 18 runs (spin-polarised): from 15 s (78 atoms, 18 k-points) to 49 s (156 atoms, 24 k-points, light settings) on 16 vCPUs (AMD EPYC), summing to 9.4 min.", "r²SCAN+rVV10 relaxation, 4 runs (78 atoms, spin-polarised): from 27 s (30 k-points, 2 steps) to 64 s (18 k-points, 11 steps) on 16 vCPUs (AMD EPYC), summing to 3.2 min.", "r²SCAN+rVV10 single point with band energies, 2 runs (78 atoms, 50 k-points, spin-polarised): 95 s (bands at 33 k-points) and 1.7 min (bands at 51 k-points) on 16 vCPUs (AMD EPYC).", "Together these used 4.3 vCPU-hours."]}}